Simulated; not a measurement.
{"molecule": "Ga(O2CH)3", "what": "The cross section and rate for the ionisation of tris(formato)gallium by electrons, with its polarisability, in the gas", "formula": "C3H3GaO6", "ligands": {"O2CH": "formato"}, "about": "Each species is calculated as one molecule in vacuum, in its lowest form found. Molecules are chosen to fill series, and some have never been made.", "series": ["The ions of M(O2CH)3, in the gas", "The ions of GaX3, in the gas", "The ions of GaMe₃₋ₙ(O2CH)ₙ, in the gas", "The ions of Ga(O2CH)ₙ, in the gas"], "method": {"structure": "The lowest form found of the neutral, a singlet, from starts that the learned potential OrbMol-v2 proposed. It was relaxed in ωB97X-D3(BJ), in PySCF.", "cross_section": "The binary-encounter-Bethe (BEB) model of Kim and Rudd (Phys. Rev. A 50, 3954), a formula with no fitted constant, on the binding and kinetic energies of Hartree–Fock orbitals from PySCF 2.15.1. Those are in def2-TZVP. The level with the largest share (98%) of the orbital that ωB97X-D3(BJ)'s ion lacks is moved to ωB97M-V's vertical ionisation energy, as is any that lies above that, and the others keep Hartree–Fock's energies, which are often too deep. The rates depend strongly on those levels, so they're rougher than the peak. It's the total over all the ions that a collision gives, but leaves out excitation followed by autoionisation. Orbitals of like energies are listed together. Atoms beyond Ne have that basis uncontracted, and SBKJC core potentials, after Huo and Kim (Chem. Phys. Lett. 319, 576). Ionisation from those cores is left out.", "on_G₀W₀'s_levels": "The same sum, on ωB97X-D3(BJ)'s orbitals in that basis, with their binding energies from PySCF's G₀W₀ (density-fitted, by analytic continuation), and with no level moved. Each estimates a band of the photoelectron spectrum, without spin–orbit coupling, though beyond about 20 eV a real band often breaks up into satellites. Levels that DFT puts deeper than 40 eV only keep DFT's energies, and are marked so. A level's make-up is Löwdin's, in the free atoms' orbitals.", "dipole_and_polarisability": "ωB97M-V without its VV10 term, in PySCF, with all electrons in x2c-TZVPPall and diffuse functions. The polarisability is the electronic part alone, from the dipole in small static fields."}, "checks_against_measurements": ["On 13 measured peak cross sections of main-group molecules (etchants, CO2 and halides of Si, Ga, Ge and Sn), BEB on Hartree–Fock's levels is off by a mean of 1.54 Å² (20.6%), and it misses the limits that were set beforehand (20% in values, 50% in their differences, and 85% of those with the right sign). Its mean signed error is -9.8%, and its largest is 3.71 Å². Its differences between related molecules are 38% off, and 10 of the 11 that are clearly not zero have the right sign. On those 13, BEB on G₀W₀'s levels is off by 22.7%, and misses the limits too. On 7 more (alcohols, oxides of nitrogen and C2H2), which are too few to judge, the two are off by 12.5% and 20.6%, or 16.1% and 19.5% with a rough value for SiMe4.", "The rates, and the cross sections away from the peak, aren't checked.", "On 240 measured photoelectron bands up to 20 eV, of 50 small closed-shell molecules with no metal (matched in order), G₀W₀ is off by a mean of 0.24 eV (1.6%) and at most 1.0 eV, which passes the limit of 3% that was set beforehand. On 58 measured first bands of closed shells, many with heavy atoms, G₀W₀ is off by a mean of 0.15 eV (1.3%) and at most 0.5 eV, which passes the limit of 3% that was set beforehand. Radicals' aren't checked.", "On 16 measured polarisabilities (of hydrides, halides, three metallocenes and OsO4), ωB97M-V is off by a mean of 0.31 Å³ (3.6%), which passes the limit of 6% that was set beforehand, as do its trends. It had no case like this one, so this counts as unchecked."], "vertical_ionisation_energy_eV": {"ωB97M-V": 11.61, "PBE0-D3(BJ)": 11.04, "r²SCAN-D4": 10.54, "B2GP-PLYP-D3(BJ)": 11.42}, "Hartree–Fock_orbitals_[binding_eV,kinetic_eV,electrons]": [[13.3, 62.7, 4], [13.5, 68.7, 6, "moved to the ionisation energy"], [14.1, 58.9, 4], [14.1, 66.3, 2], [16.4, 44.6, 2], [17.1, 50.4, 2], [17.6, 50.0, 4], [18.5, 64.3, 4], [19.3, 57.2, 2], [20.0, 59.2, 6], [23.3, 50.1, 4], [24.0, 45.0, 2], [33.3, 344.4, 10], [36.9, 77.3, 2], [37.0, 90.2, 4], [40.4, 68.7, 6], [124.5, 166.6, 6], [180.3, 88.4, 2], [310.5, 436.1, 6], [560.2, 794.4, 12]], "BEB_cross_section_Å²": {"12 eV": 0.0639, "15 eV": 0.834, "20 eV": 3.01, "30 eV": 7.69, "50 eV": 12.7, "70 eV": 14.6, "100 eV": 15.3, "200 eV": 13.5, "500 eV": 8.74, "1000 eV": 5.55}, "its_peak": {"eV": 100, "Å²": 15.3}, "BEB_rate_coefficient_for_Maxwellian_electrons_m³_per_s": {"kT = 2 eV": {"value": 1.2e-16, "with_the_methods'_highest_and_lowest_ionisation_energies": [1.2e-16, 1.9e-16]}, "kT = 3 eV": {"value": 1.3e-15, "with_the_methods'_highest_and_lowest_ionisation_energies": [1.3e-15, 1.8e-15]}, "kT = 5 eV": {"value": 1.1e-14, "with_the_methods'_highest_and_lowest_ionisation_energies": [1.1e-14, 1.3e-14]}, "kT = 10 eV": {"value": 7.5e-14, "with_the_methods'_highest_and_lowest_ionisation_energies": [7.5e-14, 8.2e-14]}}, "on_G₀W₀'s_levels": {"G₀W₀_levels_[binding_eV,kinetic_eV,electrons,make-up]": [[11.8, 76.8, 4, "95% O 2p"], [12.2, 65.4, 6, "99% O 2p"], [12.5, 67.9, 2, "97% O 2p"], [12.8, 60.3, 4, "74% O 2p"], [15.3, 45.1, 2, "40% O 2p, 22% Ga 4s"], [15.6, 51.0, 2, "62% O 2p, 34% C 2p"], [16.1, 57.9, 4, "66% O 2p, 26% C 2p"], [16.6, 61.4, 4, "66% O 2p"], [17.4, 57.1, 2, "67% O 2p"], [17.7, 63.5, 6, "60% O 2p"], [20.9, 49.8, 4, "24% C 2p, 22% O 2p"], [21.6, 43.4, 2, "29% O 2p, 21% C 2p"], [27.3, 346.7, 10, "97% Ga 3d"], [31.2, 82.0, 6, "68% O 2s, 26% C 2p"], [34.5, 68.3, 6, "52% O 2s, 22% C 2s"], [106.3, 165.4, 6, "100% Ga 3p", "DFT's"], [157.1, 87.8, 2, "99% Ga 3s", "DFT's"], [283.9, 435.5, 6, "99% C 1s", "DFT's"], [523.8, 793.8, 12, "100% O 1s", "DFT's"]], "BEB_cross_section_Å²": {"12 eV": 0.015, "15 eV": 1.13, "20 eV": 4.0, "30 eV": 9.28, "50 eV": 14.8, "70 eV": 16.8, "100 eV": 17.4, "200 eV": 15.3, "500 eV": 9.81, "1000 eV": 6.21}, "its_peak": {"eV": 97, "Å²": 17.4}, "BEB_rate_coefficient_for_Maxwellian_electrons_m³_per_s": {"kT = 2 eV": 1.5e-16, "kT = 3 eV": 1.7e-15, "kT = 5 eV": 1.4e-14, "kT = 10 eV": 9.1e-14}, "agreement": "Its first level, at 11.84 eV, is 2% above ωB97M-V's vertical ionisation energy. Its peak is 14% above that on Hartree–Fock's levels, and its rate at kT = 3 eV is 30% above theirs."}, "in_ωB97M-V": {"dipole_moment_D": 0.0, "mean_polarisability_Å³": 10.9}, "atoms_in_ωB97X-D3(BJ)_Å": "Ga 0.000 0.000 0.000; O -0.864 1.597 0.877; C -1.443 0.794 1.665; O -1.228 -0.446 1.537; H -2.122 1.169 2.449; O -1.279 -0.251 -1.538; C -0.475 0.411 -2.256; O 0.591 0.848 -1.733; H -0.699 0.604 -3.318; O 1.759 -0.015 0.986; C 1.917 -1.207 0.593; O 1.021 -1.735 -0.126; H 2.821 -1.774 0.872", "run_times": ["ωB97X-D3(BJ) relaxations of a neutral species, with its vibrations, and its single points in four functionals and with spin–orbit coupling, and its ions at that structure, its Hartree–Fock orbitals and its dipole in small fields, in PySCF (13 atoms): 1,166 s on 8 vCPUs (AMD EPYC).", "ωB97X-D3(BJ) single points of a neutral and its cation, with the neutral's Hartree–Fock orbitals and G0W0 levels, in PySCF (13 atoms): 275 s on 8 vCPUs (AMD EPYC)."]}